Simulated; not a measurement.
{"formula": "La3SnO6", "space_group": "Cmc2_1", "property": "Bader charges", "method": {"name": "r²SCAN, with Bader's analysis of the density", "program": "our DFT code", "known_error": "In our tests on over 100 crystals, our DFT code's and VASP's mean charges of an element differed by 0.01 e in the median, and by about 0.3 e at most, in perchlorates, where our DFT code's match a calculation with all the electrons."}, "notes": ["A Bader charge is not an oxidation state: in a salt it's usually smaller, and in an alloy it also counts how the atoms share the space.", "Our own script averages the atoms' charges, and gives any maximum of the density on a bond between two like atoms of a non-metal or metalloid to those atoms.", "Electrons between the atoms, as in an electride, count as an atom's unless the density has a maximum there.", "The values leave out spin–orbit coupling."], "caution": "The crystal's structure or ground state is in some doubt; see the notes after the results.", "structure": {"cell": {"a": 9.49, "b": 11.815, "c": 5.884}, "sites": [["La", "4a", 0, 0.1029, 0], ["La", "8b", 0.1983, 0.3914, 0.0483], ["Sn", "4a", 0, 0.335, 0.5611], ["O", "4a", 0, 0.273, 0.2232], ["O", "4a", 0, 0.4793, 0.7962], ["O", "8b", 0.1515, 0.2461, 0.7365], ["O", "8b", 0.1596, 0.0117, 0.2748]], "relaxed_in": "r²SCAN", "starting_structure": "a calculated one from the Alexandria database"}, "values": {"mean_charges_e": {"La": 2.13, "Sn": 1.78, "O": -1.36}, "mean_basin_volumes_Å3": {"La": 18.8, "Sn": 17.1, "O": 15.2}}, "ground_state": {"method": "r²SCAN", "program": "our DFT code", "energy_above_hull_meV_per_atom": 118, "magnetic_order": "none"}, "notes_on_the_results": {"notes": ["The remaining notes are on the crystal's structure and ground state.", "The ground state's bands, in r²SCAN, touch or overlap only slightly, and that functional can close a real gap."]}, "run_times": {"this_property": ["Our DFT code, r²SCAN single point with Bader charges (20 atoms, 288 k-points): 22 s on 16 vCPUs (AMD EPYC)."]}}